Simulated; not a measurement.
{"material": "amorphous Si₄₄H₃₃N₂₃ at 2.154 g/cm³", "family": "covalent amorphous films", "design": {"base": "Si", "second": "N", "second_percent": 23, "third": "H", "third_percent": 33, "fourth": null, "fourth_percent": 0, "packing": 90}, "nominal_atomic_percent": {"H": 33.0, "N": 23.0, "Si": 44.0}, "method": "One cell of this glass, which learned potentials quenched from the melt and DFT then relaxed. One cell's values scatter about the glass's. Springs hindered gas molecules from forming while it was hot, and where there is Si they also hinder any O from bonding to C or H. The density is an input. So fast a quench leaves far more dangling bonds than a real film has, and the composition may really crystallise or unmix. VASP then calculated the cells in r²SCAN+rVV10 at one k-point, without spin. A cell counts as relaxed if no force is over 0.15 eV/Å. A learned potential proposes how the ions follow a strain or a field, and directions in which it slides are pinned. That can leave one cell's modulus a fifth too high. The moduli are Voigt's averages, an upper bound. Neighbours are counted within 0.4 Å of the sum of their covalent radii but not across four-membered rings, and their means are over the atoms other than hydrogen. The mean bond length averages each kind of bond's median, and leaves out bonds to hydrogen. The formation energy is from the elements' crystals and molecules, whose runs had their own cutoff and k-meshes, with no correction. The electrons' responses are plain r²SCAN's. The spectrum is of independent electrons on a finer mesh, with the empty bands raised by HSE06's shift. The index is at 633 nm, from ε∞ in a finite field, with that spectrum's dispersion. A defect's absorption can pull a cell's index below √ε∞.", "check_against_measurements": {"summary": "Against measurements on deposited films, at their measured densities, this method's mean error, and its root-mean-square error in a change, were: Young's modulus 15% high and 31% (9 cases, and 4 with no value); index 31% high and 76% (10 cases, and 7 with no value); dielectric constant κ 4% low and 23% (13 cases, and 1 with no value). Over amorphous materials of all sorts, they were 1% high and 2% for 50 bond lengths, and 1% high and 13% for 53 coordination numbers. The index did no better than predicting no change. No formation energy or thermal conductivity was compared.", "properties": {"Young's modulus": {"bar": "missed, with an error in a change of 31%, against a bar of 22% and 143% for predicting no change", "least_change_taken_as_resolved": "37%"}, "dielectric constant κ": {"bar": "missed, with an error in a change of 23%, against a bar of 15% and 40% for predicting no change", "least_change_taken_as_resolved": "27%"}, "mean bond length": {"bar": "missed, with an error in a change of 2.7% among films, against a bar of 2% and 22% for predicting no change", "least_change_taken_as_resolved": "4%"}, "mean coordination number": {"bar": "missed, with an error in a change of 13% (15% among films), against a bar of 10% and 69% for predicting no change", "least_change_taken_as_resolved": "17%"}}, "failed": {"refractive index": "an error in a change of 76%, against a bar of 3.5% and 18% for predicting no change"}}, "atoms_in_the_cell": {"H": 42, "N": 30, "Si": 57}, "density_g_per_cm3": 2.154, "youngs_modulus_gpa": 87.73, "mean_coordination": 3.609, "mean_bond_length_angstrom": 1.962, "formation_energy_ev_per_atom": -0.333, "pressure_gpa": 0.483, "static_dielectric_constant": 8.479, "refractive_index": 2.638, "bulk_modulus_gpa": 54.287, "shear_modulus_gpa": 35.643, "electronic_dielectric_constant": 5.759, "hse06_gap_between_levels_at_gamma_ev": 1.496, "failures": [], "structure_from_the_learned_potential": {"cubic_cell_side_angstrom": 11.673, "positions_angstrom": {"H": [[9.714, 0.926, 2.049], [1.905, 3.264, 9.501], [9.632, 0.013, 3.937], [7.953, 5.39, 6.974], [2.698, 7.249, 1.736], [11.359, 5.61, 10.436], [5.597, 8.881, 2.626], [8.65, 5.735, 0.879], [2.929, 9.214, 9.173], [5.586, 8.955, 10.099], [6.665, 11.532, 1.288], [10.528, 5.312, 5.364], [6.955, 4.968, 10.763], [7.656, 8.602, 8.848], [7.262, 9.918, 4.134], [5.236, 2.143, 3.807], [7.355, 7.287, 10.676], [7.185, 3.462, 8.959], [0.887, 6.538, 9.328], [3.981, 6.411, 10.058], [2.507, 4.652, 10.14], [4.907, 2.922, 9.001], [2.412, 2.173, 1.848], [7.238, 9.33, 6.432], [9.761, 5.446, 10.856], [9.749, 8.692, 10.185], [11.431, 3.362, 5.989], [5.236, 9.917, 5.358], [6.422, 7.792, 0.669], [11.15, 3.64, 8.181], [7.733, 10.047, 2.042], [9.475, 4.612, 8.591], [3.748, 10.614, 11.261], [4.345, 5.003, 0.289], [9.514, 9.49, 3.607], [5.013, 7.258, 5.953], [3.633, 9.608, 3.845], [10.133, 3.071, 3.985], [5.299, 3.027, 10.885], [4.282, 8.526, 0.587], [1.603, 6.096, 0.057], [3.285, 3.415, 3.094]], "N": [[0.98, 3.48, 0.221], [8.323, 4.771, 3.259], [3.048, 1.641, 11.037], [1.279, 11.6, 9.664], [8.312, 1.247, 11.609], [9.141, 10.841, 7.223], [2.301, 0.05, 3.152], [3.604, 4.502, 0.782], [10.338, 11.186, 10.752], [5.328, 11.467, 3.278], [7.761, 10.228, 10.924], [9.711, 3.33, 1.132], [9.788, 8.962, 1.054], [0.183, 1.242, 4.588], [7.419, 2.076, 2.57], [10.787, 2.244, 10.375], [11.259, 0.996, 7.867], [6.854, 3.145, 5.101], [8.735, 1.299, 8.858], [6.436, 10.768, 8.409], [6.938, 0.193, 5.771], [5.672, 4.304, 2.668], [0.754, 0.67, 0.709], [3.922, 0.612, 8.556], [4.818, 1.937, 1.439], [9.302, 1.764, 6.046], [1.688, 2.553, 8.783], [5.659, 0.472, 10.742], [7.894, 7.609, 2.871], [10.697, 5.1, 11.003]], "Si": [[11.626, 7.872, 3.974], [11.446, 5.879, 2.186], [7.013, 6.127, 9.828], [0.904, 11.29, 2.116], [6.028, 6.148, 5.27], [7.225, 2.098, 8.35], [10.678, 2.399, 5.169], [6.303, 7.67, 2.134], [5.46, 3.923, 5.857], [4.295, 3.496, 2.032], [10.142, 7.447, 7.464], [4.862, 6.166, 8.871], [4.739, 1.78, 11.421], [7.433, 10.683, 6.985], [1.886, 0.967, 4.572], [6.829, 9.565, 9.593], [11.086, 11.468, 3.892], [1.192, 9.434, 0.7], [3.729, 7.102, 7.022], [1.901, 5.649, 6.48], [0.488, 11.19, 8.136], [7.54, 1.856, 6.022], [3.764, 0.436, 6.784], [8.111, 6.349, 4.066], [5.793, 1.35, 2.706], [9.516, 1.05, 10.381], [9.364, 4.885, 1.874], [1.21, 5.931, 4.155], [2.574, 1.049, 9.509], [10.054, 6.726, 5.251], [10.466, 9.729, 7.301], [11.556, 2.39, 8.818], [9.614, 0.811, 7.457], [5.628, 0.524, 8.992], [4.63, 4.015, 8.063], [0.13, 9.784, 5.307], [3.48, 9.756, 0.755], [9.43, 9.74, 11.174], [0.747, 7.096, 7.946], [2.473, 3.517, 7.32], [3.438, 2.424, 5.555], [1.992, 10.646, 6.457], [2.411, 8.807, 7.835], [0.373, 11.22, 11.107], [2.124, 4.735, 11.578], [2.995, 6.352, 2.871], [8.734, 9.053, 2.438], [6.18, 10.787, 4.628], [5.198, 5.937, 3.143], [11.253, 8.1, 1.593], [7.094, 3.582, 3.41], [3.762, 10.743, 2.894], [7.1, 0.022, 11.569], [8.78, 1.894, 1.47], [1.801, 1.99, 0.557], [8.656, 5.783, 8.224], [10.939, 3.501, 11.558]]}}, "structure_relaxed_by_dft": {"cubic_cell_side_angstrom": 11.673, "positions_angstrom": {"H": [[9.702, 0.946, 2.109], [1.918, 3.289, 9.554], [9.673, 11.658, 3.952], [8.038, 5.097, 6.91], [2.869, 7.357, 1.805], [11.267, 5.472, 10.218], [5.722, 8.944, 2.422], [8.802, 5.798, 0.88], [2.559, 9.063, 9.43], [5.571, 8.944, 10.086], [6.609, 11.499, 1.305], [10.637, 5.314, 5.377], [6.861, 4.941, 10.658], [7.67, 8.585, 8.835], [7.285, 9.947, 4.074], [5.216, 2.181, 3.8], [7.428, 7.225, 10.605], [7.236, 3.408, 8.965], [0.776, 6.294, 9.215], [3.908, 6.424, 9.953], [2.7, 4.501, 10.632], [5.016, 2.993, 8.946], [2.357, 2.311, 1.835], [7.241, 9.297, 6.423], [9.72, 5.433, 10.821], [9.719, 8.629, 10.188], [11.445, 3.38, 6.014], [5.259, 9.898, 5.303], [6.465, 7.581, 0.634], [11.126, 3.633, 8.18], [7.852, 10.099, 2.071], [9.523, 4.647, 8.667], [3.687, 10.723, 11.274], [4.053, 5.286, 0.65], [9.586, 9.473, 3.651], [4.226, 7.943, 5.869], [3.677, 9.581, 3.797], [10.12, 3.093, 3.999], [5.221, 3.113, 10.865], [4.312, 8.6, 0.481], [1.626, 6.288, 11.352], [3.287, 3.346, 3.266]], "N": [[0.895, 3.419, 0.102], [8.402, 4.758, 3.179], [3.037, 1.648, 11.052], [1.27, 11.636, 9.683], [8.321, 1.169, 11.618], [9.161, 10.814, 7.221], [2.309, 0.061, 3.181], [3.36, 4.859, 1.284], [10.341, 11.131, 10.755], [5.312, 11.509, 3.282], [7.755, 10.183, 10.943], [9.653, 3.306, 1.046], [9.857, 8.919, 1.083], [0.197, 1.263, 4.606], [7.397, 2.102, 2.53], [10.754, 2.17, 10.333], [11.278, 0.989, 7.844], [6.911, 3.125, 5.087], [8.717, 1.242, 8.834], [6.46, 10.771, 8.428], [6.986, 0.17, 5.759], [5.683, 4.364, 2.76], [0.768, 0.645, 0.744], [3.919, 0.632, 8.543], [4.78, 2.045, 1.444], [9.326, 1.75, 6.047], [1.706, 2.601, 8.798], [5.659, 0.529, 10.751], [7.951, 7.612, 2.865], [10.646, 5.037, 10.89]], "Si": [[0.1, 7.909, 3.978], [0.039, 5.658, 1.984], [6.986, 6.11, 9.732], [0.906, 11.257, 2.152], [6.183, 6.321, 5.416], [7.229, 2.064, 8.341], [10.691, 2.422, 5.18], [6.367, 7.638, 2.114], [5.539, 4.009, 5.783], [4.284, 3.544, 2.209], [10.035, 7.41, 7.375], [4.845, 6.23, 8.796], [4.714, 1.843, 11.424], [7.451, 10.648, 6.983], [1.911, 1.073, 4.56], [6.832, 9.536, 9.594], [11.131, 11.448, 3.97], [1.193, 9.41, 0.731], [3.652, 7.206, 7.013], [1.86, 5.66, 6.401], [0.503, 11.179, 8.15], [7.568, 1.826, 6.001], [3.871, 0.344, 6.739], [8.135, 6.302, 4.042], [5.782, 1.386, 2.683], [9.498, 0.975, 10.363], [9.48, 4.868, 1.827], [1.289, 5.891, 4.056], [2.58, 1.073, 9.511], [10.128, 6.705, 5.158], [10.479, 9.693, 7.33], [11.56, 2.378, 8.806], [9.636, 0.786, 7.448], [5.618, 0.521, 8.991], [4.662, 4.063, 8.0], [0.188, 9.764, 5.381], [3.475, 9.796, 0.73], [9.443, 9.676, 11.2], [0.594, 6.979, 7.893], [2.499, 3.545, 7.308], [3.479, 2.401, 5.575], [2.028, 10.574, 6.56], [2.196, 8.7, 8.025], [0.378, 11.201, 11.123], [1.838, 4.893, 0.181], [3.113, 6.175, 2.671], [8.807, 9.049, 2.466], [6.199, 10.789, 4.6], [5.304, 6.019, 3.338], [11.312, 7.978, 1.634], [7.143, 3.615, 3.398], [3.762, 10.758, 2.885], [7.076, 11.655, 11.586], [8.77, 1.878, 1.458], [1.763, 2.005, 0.536], [8.625, 5.695, 8.136], [10.87, 3.448, 11.481]]}}, "run_times": ["melt and quenches on learned NEPs in LAMMPS, and an anneal on PET-MAD-S 1.6, 6 runs (128 to 132 atoms): 6,730 to 8,401 s each on 4 vCPUs (AMD EPYC).", "r²SCAN+rVV10 relaxation in VASP, 6 runs (128 to 132 atoms): 716 to 2,628 s each on 16 vCPUs (AMD EPYC, Intel Xeon).", "r²SCAN response to a field in VASP, 4 runs (129 to 132 atoms): 1,563 to 2,623 s each on 16 vCPUs (AMD EPYC).", "r²SCAN+rVV10 force constants in VASP, 4 runs (129 to 132 atoms): 567 to 818 s each on 16 vCPUs (AMD EPYC, Intel Xeon).", "r²SCAN+rVV10 elastic constants in VASP, 6 runs (128 to 132 atoms): 946 to 2,854 s each on 16 vCPUs (AMD EPYC, Intel Xeon).", "HSE06 levels in VASP, 4 runs (129 to 132 atoms): 140 to 211 s each on 16 vCPUs (AMD EPYC).", "r²SCAN optical spectrum in VASP, 4 runs (129 to 132 atoms): 392 to 1,068 s each on 16 vCPUs (AMD EPYC, Intel Xeon)."]}